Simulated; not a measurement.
{"formula": "Am(CO3)F", "space_group": "P-62m", "property": "electric field gradients and quadrupole couplings", "method": {"name": "r²SCAN", "program": "dft", "known_error": "In our tests on 74 crystals, none a known magnet or with a U, 83 quadrupole couplings lay typically 10% from the measured ones, but small ones can be far off, and in four salts with nearly degenerate d orbitals Fe's Mössbauer splittings were mostly 1.6 to 3 times too large."}, "notes": ["The gradients are for atoms at rest. Vzz is the tensor's principal value of largest size. A coupling is the size of eQVzz/h, for the isotope's tabulated quadrupole moment Q (Stone, IAEA, INDC(NDS)-0833, 2021). A site's number counts its element's sites in the structure's order.", "Spin–orbit coupling is left out, which can move the gradients at and beside Am. In our tests it moved some heavy elements' by next to nothing, and Bi's in Bi₂Se₃ by over half.", "The remaining notes are on the crystal's structure and ground state.", "Nearly all the compounds of Am from which the hull is built are copies of like elements' compounds, so a missing competing phase is likelier than usual.", "A partly filled 5f shell has several states in r²SCAN, and a calculation can end in one that is up to 0.1 eV per atom above the lowest, with another gap and another ranking of the magnetic orders. In our tests against measurement, r²SCAN bound trivalent americium too weakly, by about 0.8 eV for each Am atom, and tetravalent by 0.4. So it can make americium divalent where it really isn't.", "The ground state's moments on americium are the spins alone, without the orbital moments that spin–orbit coupling brings. In trivalent americium, the usual kind, the orbital moment cancels the spin, so americium may really have no moment.", "r²SCAN puts the filled 5f levels of americium too high and the empty ones too low, so the real gap may be much wider than r²SCAN's, as it was by 1.5 to 2 eV in our tests of three dioxides.", "r²SCAN can choose the wrong magnetic order, or give one to a crystal that really has none."], "caution": "Some of these results are doubtful; see the notes after them.", "values": {"sites": {"Am": {"Vzz_1e21_V_per_m2": null}, "C": {"Vzz_1e21_V_per_m2": 3.15, "asymmetry": 0.03}, "O1": {"Vzz_1e21_V_per_m2": 10.4, "asymmetry": 0.69, "Vzz_axis": "at right angles to c (towards a neighbouring C)", "isotope": "17O", "quadrupole_coupling_size_MHz": 6.42, "highest_NQR_line_MHz": 1.79}, "O2": {"Vzz_1e21_V_per_m2": -12.1, "asymmetry": 0.95, "isotope": "17O", "quadrupole_coupling_size_MHz": 7.49, "highest_NQR_line_MHz": 2.0}, "F1": {"Vzz_1e21_V_per_m2": -6.31, "asymmetry": 0.01}, "F2": {"Vzz_1e21_V_per_m2": -3.66, "asymmetry": 0.17}}}, "structure": {"cell": {"a": 7.119, "c": 4.849}, "sites": [["Am", "3f", 0.3245, 0, 0], ["C", "3g", 0.6061, 0, 0.5], ["O", "3g", 0.4251, 0, 0.5], ["O", "6i", 0.6916, 0, 0.2682], ["F", "1a", 0, 0, 0], ["F", "2c", "1/3", "2/3", 0]], "relaxed_in": "r²SCAN", "starting_structure": "a guess, made by putting other elements into another crystal's structure, with its cell estimated from like compounds, by learned potentials and a fit to DFT's volumes"}, "ground_state": {"method": "r²SCAN", "program": "dft", "energy_above_hull_meV_per_atom": 0, "magnetic_order": "ferrimagnetic", "kind_of_order_is_decided_in_this_method": false}, "notes_on_the_results": {"notes": ["In 10²¹ V/m², Vzz comes out as +36.1 (asymmetry 0.21) at Am. That isn't given as a value, since the f shell may be partly filled, and this calculation can't be relied on for which of its orbitals are filled.", "By Löwdin's projections, O1's p orbital along the axis of Vzz holds 1.43 electrons, and the two across it 1.69 each on average; O2's p orbital along the axis of Vzz holds 1.80 electrons, and the two across it 1.52 each on average. These counts move charge from anions to cations, so they compare only between sites with like neighbours, and to about 0.03 electron. In our tests such counts followed large changes of a gradient, but not always those of about 10%.", "The gradients are those of the magnetic state, whose order, uneven filling of the orbitals or slight distortion can give a site a gradient or an asymmetry that the structure's symmetry forbids. Where it makes a site's atoms differ, the largest is given. Vzz runs from +28.0 to +36.1 at Am. An NQR line leaves out the hyperfine field of that order, which would split it.", "Where the asymmetry is near 1, Vzz's sign and axis say little.", "The remaining notes are on the crystal's structure and ground state.", "The magnetic order is undecided, since the lowest states are too close to rank with confidence.", "The gap depends on the order: in r²SCAN and on the same k-points, another state, with a net moment of 6.0 μB per formula unit, has a gap that is 0.20 eV narrower.", "In its magnetic order, a distortion shifts atoms by up to 0.02 Å, which is averaged out in the structure that is given."]}, "run_times": {"this_property": ["r²SCAN single point with electric field gradients (18 atoms, 288 k-points, spin-polarised): 1.9 min on 16 vCPUs (Intel Xeon).", "r²SCAN single point (18 atoms, 288 k-points, spin-polarised): 4.3 min on 16 vCPUs (Intel Xeon).", "Together these used 99 vCPU-minutes."]}}